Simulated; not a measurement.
{"formula": "C32H26CoF6N4O6", "space_group": "P-1", "property": "magnetic ground state among collinear orders", "method": {"name": "r²SCAN+rVV10", "program": "dft", "known_error": "On insulators without a U in our tests, it told rightly whether a magnet has a net moment or is an antiferromagnet in 124 of 135, missed measured ordered moments by 0.4 μB on average, and gave an order to 9 of 22 that really have none. Its competing phases and elements may have used any of our builds. Put on one zero, their energies agreed within 0.13 meV per atom in nine of ten, but about one magnetic run in fifty ended in another state."}, "notes": ["The moments are spins alone, and a site's is that within a sphere whose radius is about 0.4 of its atom's shortest bond.", "A label such as O2 counts that element's sites, in the structure's order.", "Without a U, the gap in r²SCAN+rVV10 of a compound with moments on an open d shell can be several times too narrow."], "caution": "Some of these results are doubtful; see the notes after them.", "structure": {"cell": {"a": 5.434, "b": 11.287, "c": 12.338, "alpha": 96.41, "beta": 86.21, "gamma": 75}, "sites": [["N", "2i", 0.0475, 0.1721, 0.9634], ["N", "2i", 0.2125, 0.3303, 0.9533], ["H", "2i", -0.1831, 0.3343, 0.5573], ["H", "2i", 0.2176, 0.7819, 0.1573], ["H", "2i", -0.0115, 0.4127, 0.8294], ["H", "2i", 0.1833, 0.9398, 0.4237], ["H", "2i", 0.2749, 0.5038, 0.8328], ["H", "2i", 0.2824, 0.8663, 0.5886], ["H", "2i", 0.108, 0.2069, 0.6705], ["H", "2i", 0.22, 0.9285, 0.8153], ["H", "2i", 0.3424, 0.1969, 0.0626], ["H", "2i", 0.5156, 0.6544, 0.8741], ["H", "2i", 0.4438, 0.9572, 0.8832], ["H", "2i", 0.5746, 0.7428, 0.7024], ["H", "2i", 0.3952, 0.1045, 0.7653], ["Co", "1a", 0, 0, 0], ["C", "2i", -0.0676, 0.2411, 0.8864], ["C", "2i", -0.0677, 0.3799, 0.3501], ["C", "2i", 0.033, 0.3386, 0.8784], ["C", "2i", 0.2016, 0.9902, 0.2222], ["C", "2i", 0.0144, 0.2903, 0.526], ["C", "2i", 0.2138, 0.2282, 1.0027], ["C", "2i", 0.1042, 0.3051, 0.4213], ["C", "2i", 0.3717, 0.502, 0.9065], ["C", "2i", 0.3777, 0.9043, 0.3841], ["C", "2i", 0.179, 0.2195, 0.5897], ["C", "2i", 0.417, 0.9263, 0.2806], ["C", "2i", 0.359, 0.4152, 0.977], ["C", "2i", 0.4786, 0.8213, 0.5557], ["C", "2i", 0.511, 0.5869, 0.9294], ["C", "2i", 0.5636, 0.8354, 0.4494], ["C", "2i", 0.3567, 0.2478, 0.3798], ["O", "2i", 0.0204, 0.975, 0.73], ["O", "2i", 0.2579, 1.0007, 0.1214], ["O", "2i", 0.3127, 0.9114, 0.8823], ["F", "2i", -0.1338, 0.3087, 0.2671], ["F", "2i", 0.2863, 0.5475, 0.5958], ["F", "2i", 0.0498, 0.4554, 0.3003]], "relaxed_in": "r²SCAN+rVV10", "starting_structure": "a measured one from the Crystallography Open Database"}, "values": {"magnetic_order": "ferromagnetic", "kind_of_order_is_decided_in_this_method": false, "net_moment_μB_per_formula_unit": 3.0, "magnetisation_T": 0.048, "site_moments_μB": {"Co": 2.6, "O2": 0.03}}, "ground_state": {"method": "r²SCAN+rVV10", "program": "dft", "energy_above_hull_meV_per_atom": 266}, "notes_on_the_results": {"notes": ["The lowest orders that were compared lie within 1 meV per magnetic atom of each other, so in this method the crystal would order only below about 10 K, if at all, unless other pairs of spins couple more strongly.", "The crystal's relaxation moved far from the starting structure.", "Its volume ends 12% smaller and its cell's c ends 6% shorter than in the measured structure from which it began. The calculation leaves out thermal and zero-point expansion.", "The magnetic order is undecided, since the lowest states are too close to rank with confidence. One of them has opposed spins and no net moment, and the values are for another.", "This is the lowest state found from 12 collinear starts. With the full k-points, and relaxed only where that promised a gain, the best other state, in which the share of Co–Co pairs that are opposed is all at 5.43 Å, none at 11.19 Å and all at 12.34 Å, lies within 0.1 meV per Co of it. The gap depends on the order: in r²SCAN+rVV10 and on the same k-points, another state, with opposed spins and no net moment, has a gap that is 0.06 eV wider.", "Other spin states of Co were relaxed from the one that is given, of a net 3 μB per Co, with any net moment held. They kept its symmetry, so another distortion could lower them. The state of 1 μB lies 280 meV per Co higher."]}}